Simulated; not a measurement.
{"subject": "cubic ZnS with Ga on 3.12% of the Zn sites (8.0×10²⁰ cm⁻³)", "series": ["Dopants on 3.12% of the Zn sites of cubic ZnS (8.0×10²⁰ cm⁻³)", "Ga on Zn in cubic ZnS"], "host": {"name": "cubic ZnS", "space_group": "F-43m", "conventional_vectors_ang": {"a": [5.39, 0.0, 0.0], "b": [0.0, 5.39, 0.0], "c": [0.0, 0.0, 5.39]}, "about": "Its lattice was relaxed beforehand in our DFT code, with r²SCAN.", "conduction_edge_at": "Γ", "valence_edge_at": "Γ"}, "cell": {"about": "One neutral dopant in a periodic cell with the undoped lattice, so the dopants form an ordered array, all of them substitutional, with no pairs, clusters or compensating defects. It doesn't show whether so much can be dissolved, or how much of it would be active in a real sample. In particular, one neutral dopant can't form a negative DX centre by taking another's electron.", "formula": "Zn31S32Ga", "nearest_dopants_apart_ang": 10.8, "vectors_ang": [[10.78, 0.0, 0.0], [0.0, 10.78, 0.0], [0.0, 0.0, 10.78]]}, "structure": {"method": "r²SCAN in VASP 6.6.1 (our patched build), on a k-mesh of 3×3×3, through Γ, with our own optimiser. PBEsol first relaxed 6 starts with no symmetry in a cell of 64 atoms: the dopant on its site, with its neighbours moved out or in, with a bond broken in either of two ways, and shaken. r²SCAN then relaxed the lowest few there, each with the symmetry that it nearly had, and the best once more with no symmetry and a bond stretched. A form with less symmetry is taken only if it's lower by about 0.03 eV. In r²SCAN, a dopant whose valence differs from the replaced atom's began with a moment, and unless one is given lost it, or was lower without it. A hybrid's own relaxation, which wasn't run, might trap a carrier that this leaves free.", "site": "Zn site, beside 4 S", "point_group": "-43m", "keeps_the_site's_symmetry": true, "dopant's_move_ang": 0.0, "bonds_ang": ["S 2.456", "S 2.456", "S 2.456", "S 2.456"], "moment_bohr_magnetons": 0.93, "the_replaced_atom's_bonds_ang": ["S 2.334", "S 2.334", "S 2.334", "S 2.334"], "atoms_near_the_dopant_ang": ["Ga 0.000 0.000 0.000", "S -1.418 -1.418 1.418", "S -1.418 1.418 -1.418", "S 1.418 -1.418 -1.418", "S 1.418 1.418 1.418", "Zn -0.003 2.721 2.721", "Zn 0.003 2.721 -2.721", "Zn 0.003 -2.721 2.721", "Zn -0.003 -2.721 -2.721", "Zn 2.721 -0.003 2.721", "Zn 2.721 0.003 -2.721", "Zn 2.721 2.721 -0.003", "Zn 2.721 -2.721 0.003", "Zn -2.721 0.003 2.721", "Zn -2.721 -0.003 -2.721", "Zn -2.721 2.721 0.003", "Zn -2.721 -2.721 -0.003"]}, "lattice_strain": {"method": "r²SCAN in VASP 6.6.1 (our patched build): the doped cell's stress, less the undoped cell's and corrected for the plane waves' cutoff and the forces left on its atoms, over the host's stiffness. This is the strain that would free the cell, to first order, averaged over the dopant's orientations. It includes the free carriers' own effect. The bands below are at the undoped lattice, and the gap's further change is the undoped host's under this strain, in r²SCAN.", "known_error": "Against measured lattices, for 17 dopants in Si, Ge, diamond, GaAs, GaSb and two oxides, the median error in the strain over the dopants' density was 0.25 Å³, or 9%, with every sign right, which passed our check. In those oxides, Nb's in SrTiO₃ was 1% too large, and Sn's in In₂O₃ 37% too small. It has no layered host.", "mean_linear_strain_percent": 0.254, "linear_strain_over_the_dopants'_density_ang3": 3.18, "gap's_further_change_eV": -0.035}, "bands": {"method": "Each method is a self-consistent run in VASP 6.6.1 (our patched build) on the structure above, with a Gaussian smearing of 0.08 eV and no spin–orbit coupling. Our own script unfolds its orbitals by projecting them on the host's Bloch states. A doped cell's band edge is where most of the weight of the host's edge state has gone, so the dopant's own states may lie in the gap beyond it. Where the dopant splits degenerate states, an edge or valley is the mean of those that fold onto one k-point of the cell. Changes are from the same cell with no dopant, and an edge's own shift is against the mean potential at the cores of the host's atoms beyond the dopant's neighbours. A share on an atom is that of the weight within all the atoms' spheres. Carriers count as free where over half of their orbital (or 35%, if that gives a whole number of them) lies on the host's few states nearest the edge, or nearly all on its nearest dozen, and the edge itself holds some. Two filled orbitals that share one such state evenly count as one. The plane waves reach 430 eV, with the PAW files Ga_d_GW, S_GW and Zn_GW. Levels are from the doped cell's valence edge, and their ranges are over the k-points that were run. The dopant's own are the states with over a quarter of their weight on it, within the energies that were looked at. For these levels, an edge that isn't well defined is taken as the undoped cell's, aligned by the potential at the cores, or, in a cell with no free carriers or partly filled band, as its lowest empty level, if that is higher.", "known_error": "Which of a dopant's carriers are bound, and its own levels, weren't checked against measurements, and one dopant in a cell can't be a mixture of charge states. Mo on 6.25% of In₂O₃'s In sites has no free electrons here in HSE06, though measured Mo-doped films have 2 to 5×10²⁰ cm⁻³. In our tests on F in ZnO and Al in Si, a cutoff of 620 eV with finer grids moved the meta-GGAs' change of gap, Fermi level and mass by at most 1%. For Al in 54 atoms of Si, a finer k-mesh moved HSE06's by 3%, 1% and under 1%. The array's shape matters. For 147 dopants in two shapes of cell, scaled to one concentration, r²SCAN's change of gap differed by a median of 0.012 eV (28% of it), and for one in ten by over 0.04 eV, or more than its own size.", "r²SCAN, a meta-GGA": {"k_mesh": "6×6×6, shifted off Γ", "spin": "It was started with a moment, and the array's moments are all parallel. An edge's level is the two spins' mean.", "outcome": "The dopant mixes so strongly with the host's conduction band that its electrons are neither clearly free nor clearly bound, so they are given no number, Fermi level or mass.", "moment_bohr_magnetons": {"cell": 0.95, "in_the_dopant's_sphere": 0.29, "in_its_neighbours'": 0.36}, "undoped_gap_eV": 2.704, "conduction_edge": {"note": "It isn't well defined, since the dopant spreads its weight over levels that lie well apart.", "split_in_the_majority_spin_between": [{"shift_eV": -0.461, "weight_percent": 48}, {"shift_eV": 0.271, "weight_percent": 50}]}, "valence_edge": {"shift_eV": -0.015, "weight_kept_percent": 99, "on_the_dopant_percent": 0.2, "minority_spin_over_majority_eV": 0.013}, "gap_between_the_cell's_filled_and_empty_bands_at_the_k_points_run_eV": -0.061, "conduction_band_at_the_level_that_one_electron_for_each_dopant_would_reach": {"slope_over_the_undoped_band's": 0.94, "at_each_pair_of_k_points": [0.97, 0.94, 0.94, 0.94], "with_only_the_seven_nearest_put_down_to_the_array": 0.91, "with_the_array's_own_slowing": 0.85, "weight_kept_percent": 82, "on_the_dopant_percent": 2.2, "mostly_in_its_shell": "s", "on_the_replaced_atom_when_undoped_percent": 1.4}, "impurity_bands_in_the_gap": [{"spin": "majority", "mean_eV": 2.56, "range_eV": [2.26, 2.62], "filled_percent": 97, "on_the_dopant_percent": 38, "on_its_neighbours_percent": 45, "can_hold_electrons": 1}], "dopant's_own_levels": [{"shell": "s", "lies": "in the gap", "spin": "majority", "mean_eV": 2.57, "range_eV": [2.34, 2.62], "filled_percent": 97, "on_the_dopant_percent": 39}, {"shell": "s", "lies": "in the conduction band", "spin": "minority", "mean_eV": 3.12, "range_eV": [3.02, 3.17], "filled_percent": 0, "on_the_dopant_percent": 38}], "energies_looked_at_eV": [-1.2, 4.8], "notes": ["The cell's own gap is negative, as its filled and empty bands overlap."]}, "TASK, a meta-GGA made for band gaps": {"k_mesh": "6×6×6, shifted off Γ", "spin": "It was started with a moment, and the array's moments are all parallel. An edge's level is the two spins' mean.", "outcome": "It gives no free carriers.", "moment_bohr_magnetons": {"cell": 1.0, "in_the_dopant's_sphere": 0.39, "in_its_neighbours'": 0.34}, "undoped_gap_eV": 3.821, "conduction_edge": {"note": "It isn't well defined, since the dopant spreads its weight over levels that lie well apart.", "split_in_the_minority_spin_between": [{"shift_eV": -0.321, "weight_percent": 53}, {"shift_eV": 0.227, "weight_percent": 45}]}, "valence_edge": {"shift_eV": -0.015, "weight_kept_percent": 99, "on_the_dopant_percent": 0.2, "minority_spin_over_majority_eV": 0.015}, "gap_between_the_cell's_filled_and_empty_bands_at_the_k_points_run_eV": 0.587, "conduction_band_at_the_level_that_one_electron_for_each_dopant_would_reach": {"slope_over_the_undoped_band's": 0.97, "at_each_pair_of_k_points": [0.99, 0.97, 0.97, 0.97], "with_only_the_seven_nearest_put_down_to_the_array": 0.96, "with_the_array's_own_slowing": 0.91, "weight_kept_percent": 88, "on_the_dopant_percent": 0.8, "mostly_in_its_shell": "s", "on_the_replaced_atom_when_undoped_percent": 1.4}, "impurity_bands_in_the_gap": [{"spin": "majority", "mean_eV": 2.89, "range_eV": [2.73, 2.93], "filled_percent": 100, "on_the_dopant_percent": 41, "on_its_neighbours_percent": 47, "can_hold_electrons": 1}], "dopant's_own_levels": [{"shell": "s", "lies": "in the gap", "spin": "majority", "mean_eV": 2.89, "range_eV": [2.77, 2.93], "filled_percent": 100, "on_the_dopant_percent": 41}, {"shell": "s", "lies": "in the gap", "spin": "minority", "mean_eV": 3.81, "range_eV": [3.58, 3.86], "filled_percent": 0, "on_the_dopant_percent": 43}], "energies_looked_at_eV": [-1.2, 5.6]}, "LAK, a meta-GGA made for gaps and bonding": {"k_mesh": "6×6×6, shifted off Γ", "spin": "It was started with a moment, and the array's moments are all parallel. An edge's level is the two spins' mean.", "outcome": "It gives no free carriers.", "moment_bohr_magnetons": {"cell": 1.0, "in_the_dopant's_sphere": 0.34, "in_its_neighbours'": 0.37}, "undoped_gap_eV": 3.193, "conduction_edge": {"note": "It isn't well defined, since the dopant spreads its weight over levels that lie well apart.", "split_in_the_majority_spin_between": [{"shift_eV": -0.719, "weight_percent": 31}, {"shift_eV": 0.192, "weight_percent": 67}]}, "valence_edge": {"shift_eV": -0.013, "weight_kept_percent": 99, "on_the_dopant_percent": 0.2, "minority_spin_over_majority_eV": 0.014}, "gap_between_the_cell's_filled_and_empty_bands_at_the_k_points_run_eV": 0.299, "conduction_band_at_the_level_that_one_electron_for_each_dopant_would_reach": {"slope_over_the_undoped_band's": 0.95, "at_each_pair_of_k_points": [0.97, 0.95, 0.95, 0.95], "with_only_the_seven_nearest_put_down_to_the_array": 0.92, "with_the_array's_own_slowing": 0.87, "weight_kept_percent": 84, "on_the_dopant_percent": 1.8, "mostly_in_its_shell": "s", "on_the_replaced_atom_when_undoped_percent": 1.4}, "impurity_bands_in_the_gap": [{"spin": "majority", "mean_eV": 2.7, "range_eV": [2.49, 2.74], "filled_percent": 100, "on_the_dopant_percent": 40, "on_its_neighbours_percent": 46, "can_hold_electrons": 1}], "dopant's_own_levels": [{"shell": "s", "lies": "in the gap", "spin": "majority", "mean_eV": 2.7, "range_eV": [2.54, 2.74], "filled_percent": 100, "on_the_dopant_percent": 40}, {"shell": "s", "lies": "in the conduction band", "spin": "minority", "mean_eV": 3.51, "range_eV": [3.34, 3.58], "filled_percent": 0, "on_the_dopant_percent": 40}], "energies_looked_at_eV": [-1.1, 5.2]}, "no_result": {"HSE06": "It wasn't run in this cell."}, "agreement": "The methods that give one agree on the number of free carriers."}, "run_times": ["PBEsol relaxation of a doped cell in VASP, 6 runs (64 atoms): 331 to 796 s each on 8 vCPUs (AMD EPYC, Intel Xeon).", "r²SCAN relaxation of a doped cell in VASP, 2 runs (64 atoms): 1,104 to 9,281 s each on 32 vCPUs (AMD EPYC, Intel Xeon).", "r²SCAN stress of the doped cell in VASP (64 atoms): 3,519 s on 32 vCPUs (Intel Xeon).", "r²SCAN stress of the undoped cell in VASP (64 atoms): 1,109 s on 32 vCPUs (AMD EPYC).", "r²SCAN bands of the doped cell in VASP (64 atoms): 2,209 s on 32 vCPUs (AMD EPYC).", "r²SCAN bands of the undoped cell in VASP (64 atoms): 916 s on 32 vCPUs (Intel Xeon).", "TASK bands of the doped cell in VASP (64 atoms): 2,627 s on 32 vCPUs (AMD EPYC).", "TASK bands of the undoped cell in VASP (64 atoms): 872 s on 32 vCPUs (AMD EPYC).", "LAK bands of the doped cell in VASP (64 atoms): 1,802 s on 32 vCPUs (AMD EPYC).", "LAK bands of the undoped cell in VASP (64 atoms): 1,068 s on 32 vCPUs (AMD EPYC)."]}